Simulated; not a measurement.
{"film": "amorphous InGaZnO₄", "defect": "an oxygen vacancy", "method": "Plane-wave PAW DFT in VASP 6.6.1, with the potentials In_d, Ga_d_GW, Zn, O and H, at 450 eV, in a periodic amorphous cell of about 72 metal atoms, made self-consistent at the one k-point (¼, ¼, ¼). Each run begins with a rough one in PBEsol, which in a charged cell gives a BRMIX warning, as it starts from neutral atoms. Every run is a single point at a structure that r²SCAN relaxed in our DFT code, in a cell that a learned potential had quenched. A defect's structure is a minimum from a search about one site. It needn't be the lowest there, nor its charge the stable one. The cell has one defect for about 100 O, and a uniform background cancels any charge. Its O are matched to the perfect film's by the least movement, which also names any vacant site, and a distance from the defect is from the nearest of that site and its H. The O K edge is the absorption of X-rays by one O's 1s electron, in the dipole approximation, as the mean of three polarisations. The cell is made self-consistent, without spin, with a whole 1s electron or half of one taken from that O and from the cell, in the meta-GGA r²SCAN or LAK. With that density held, the empty levels are found at four special k-points. A line's energy is its level, plus the cost in total energy of the whole hole in the same functional, plus one constant for each method, which puts crystalline ZnO's highest peak at 537.6 eV, the median of seven published spectra, which span 1.1 eV. Lines are Gaussians, 1 eV wide at half height, and there are no vibrations or excitations of a second electron. Everything is for 528 to 548 eV. The edge is where the cross-section first reaches 0.25 Mb, the mean energy is weighted by it, and a peak is a maximum that stands out by 3% of the highest. An initial-state shift is the depth of r²SCAN's 1s level with no hole, less the mean in the perfect cell. For that, the levels of the half of the atoms that lie furthest from the defect are aligned with the perfect cell's. The O is the hydroxyl's, or at a vacancy the one within 4 Å whose level the vacancy changes most, up or down. It's compared with the O at the same site of the perfect film. A film's spectrum would be the mean over all its O. The initial-state shifts aren't corrected for the charged defect's periodic images or background. In, Ga and Zn count as bonded to O within 2.65, 2.35 and 2.5 Å, and to H within 2.45, 2.2 and 2.25, and H to O within 1.3.", "film's_making": "The film is modelled by 8 cubic, periodic and stoichiometric cells of 168 atoms, with no surface and no hydrogen of their own. A learned potential cooled each from a melt, at 10 K/ps from 1,900 to 700 K, at no pressure. r²SCAN relaxed the cells to zero pressure, though a cube keeps a shear stress of about 1 GPa, and aged them: it put a vacancy (neutral, and +2) or a proton at each O, or a hydride beside each metal atom, relaxed, undid that and relaxed again, and kept any form that was over 0.04 eV lower with no O–O or metal–metal bond. A wider search can still find lower ones. A sputtered or ALD film isn't made so, and its structure may differ.", "known_errors": "At three sites in r²SCAN with a whole hole, a 3×3×3 mesh in place of the four k-points changed the cross-section by 1% on average, and moved the edge and peaks by at most 0.1 eV, though a faint peak can come or go. No larger cell was tried, and no second code has repeated a spectrum.", "lab_check": "Six measured peaks of crystalline β-Ga₂O₃, In₂O₃ and Mg(OH)₂ were compared with our nearest ones. On the scale that we had fixed beforehand, from the highest peaks of ZnO and MgO, r²SCAN's with a whole hole were 1.0 eV off on average, or 30% of the peaks' spacing, which misses our bar of 15%. That matched different peaks of MgO, so after seeing the spectra we set the scale here on ZnO alone. On it the miss is 0.5 eV (15%) with a whole hole in either functional, which is no fresh test. Half a hole does as well on the oxides, but gives no separate first peak in the hydroxide. The heights weren't checked, and we found no measured spectrum of a film like these or of a defect.", "series": "O K edges: oxygen vacancies in amorphous InGaZnO₄", "cell": {"name": "cell 8, site 114", "atoms_with_no_defect": "In24 Ga24 Zn24 O96", "side_Å": 12.92, "film's_density_g/cm³": 5.84}, "charge": "+2", "metals_about_the_vacant_site_in_the_perfect_film": "Ga2Zn", "atoms_within_4_Å_of_the_defect_or_described_below,_by_their_numbers_in_this_cell,_xyz_in_Å": "the vacant site: 0.00 0.00 0.00; O 81: 0.92 1.24 -0.92; Zn 55: -0.73 0.49 -1.67; Ga 39: 2.03 0.43 0.19; Ga 34: -1.90 1.50 1.09; O 147: -2.09 1.62 -0.72; O 78: -2.00 -0.89 -1.91; O 145: -0.49 2.13 1.97; O 142: -2.61 -0.12 1.41; O 137: 2.28 1.04 1.81; O 161: 0.36 -3.08 0.59; O 162: 3.08 -0.76 -0.64; O 151: -0.48 1.81 -3.06; In 20: -3.56 -0.57 -0.37; O 116: 1.07 -1.37 3.21; Ga 46: 0.48 -2.93 2.41; Ga 32: -1.31 -2.39 -2.72; In 7: 1.59 2.34 -2.66; Zn 49: 1.13 2.08 3.09; O 135: 0.33 -1.89 -3.40", "about_this_form": ["The film doesn't go back once this defect is undone, so its changes include a lasting rearrangement."], "O": "atom 151", "is": "the most changed O within 4 Å", "neighbours_(and_how_many_O_each_metal_has)": "Zn at 1.94 Å (4 O), In at 2.07 Å (6 O), In at 2.18 Å (6 O), In at 2.34 Å (6 O)", "from_the_defect_Å": 3.59, "in_the_perfect_film": "Zn at 1.89 Å (4 O), In at 2.22 Å (6 O), In at 2.23 Å (6 O), In at 2.27 Å (6 O)", "moved_from_there_Å": 0.27, "initial-state_shift_in_r²SCAN_eV": -0.43, "of_which_the_change_from_the_perfect_film_eV": -0.73, "absorption_in_the_perfect_film": {"cross-section_in_Mb_at_every_0.5_eV_from_528_eV": {"r²SCAN, whole hole": "0.00 0.00 0.00 0.00 0.00 0.00 0.02 0.08 0.25 0.50 0.82 1.20 1.38 1.20 0.81 0.55 0.54 0.65 0.71 0.78 0.90 0.83 0.59 0.43 0.42 0.48 0.51 0.47 0.40 0.35 0.31 0.26 0.23 0.23 0.27 0.32 0.32 0.28 0.27 0.32 0.36", "r²SCAN, half a hole": "0.00 0.00 0.00 0.00 0.00 0.02 0.06 0.15 0.27 0.44 0.72 1.09 1.43 1.39 0.95 0.66 0.67 0.78 0.84 1.03 1.17 0.99 0.72 0.59 0.62 0.67 0.68 0.60 0.52 0.44 0.37 0.30 0.26 0.28 0.34 0.35 0.31 0.29 0.33 0.39 0.39", "LAK, whole hole": "0.00 0.00 0.00 0.00 0.00 0.00 0.02 0.10 0.28 0.53 0.82 1.15 1.34 1.18 0.79 0.53 0.52 0.63 0.68 0.75 0.86 0.79 0.57 0.41 0.39 0.46 0.49 0.46 0.39 0.35 0.32 0.27 0.23 0.22 0.25 0.30 0.30 0.27 0.27 0.32 0.36"}, "peaks_in_eV_(and_Mb)": {"r²SCAN, whole hole": "534.0 (1.38), 538.1 (0.91), 540.9 (0.51), 545.7 (0.32)", "r²SCAN, half a hole": "534.2 (1.49), 537.9 (1.17), 540.8 (0.69), 545.3 (0.35)", "LAK, whole hole": "534.0 (1.34), 538.1 (0.87), 541.0 (0.49), 545.7 (0.31)"}, "edge_eV": {"r²SCAN, whole hole": 532.01, "r²SCAN, half a hole": 531.94, "LAK, whole hole": 531.94}, "mean_energy_eV": {"r²SCAN, whole hole": 538.07, "r²SCAN, half a hole": 538.28, "LAK, whole hole": 538.05}}, "absorption_with_the_defect": {"cross-section_in_Mb_at_every_0.5_eV_from_528_eV": {"r²SCAN, whole hole": "0.00 0.00 0.00 0.00 0.00 0.02 0.08 0.20 0.35 0.52 0.80 0.99 0.87 0.62 0.50 0.49 0.59 0.72 0.87 1.00 0.91 0.73 0.64 0.63 0.67 0.68 0.60 0.47 0.42 0.41 0.39 0.33 0.29 0.30 0.31 0.34 0.36 0.37 0.37 0.35 0.34", "r²SCAN, half a hole": "0.00 0.00 0.00 0.01 0.03 0.08 0.15 0.24 0.34 0.52 0.81 1.02 0.91 0.65 0.53 0.55 0.61 0.73 1.01 1.15 1.03 0.86 0.77 0.78 0.87 0.89 0.77 0.65 0.57 0.52 0.45 0.40 0.37 0.36 0.38 0.41 0.42 0.42 0.41 0.39 0.39", "LAK, whole hole": "0.00 0.00 0.00 0.00 0.01 0.03 0.10 0.22 0.34 0.50 0.79 0.97 0.84 0.61 0.50 0.52 0.60 0.70 0.82 0.90 0.83 0.68 0.60 0.61 0.65 0.67 0.59 0.47 0.42 0.41 0.38 0.31 0.28 0.29 0.31 0.34 0.37 0.38 0.37 0.34 0.33"}, "peaks_in_eV_(and_Mb)": {"r²SCAN, whole hole": "533.5 (0.99), 537.5 (1.00), 540.3 (0.69), 546.6 (0.37)", "r²SCAN, half a hole": "533.6 (1.02), 537.4 (1.15), 540.3 (0.90)", "LAK, whole hole": "533.5 (0.97), 537.5 (0.90), 540.4 (0.67), 546.5 (0.38)"}, "edge_eV": {"r²SCAN, whole hole": 531.67, "r²SCAN, half a hole": 531.55, "LAK, whole hole": 531.64}, "mean_energy_eV": {"r²SCAN, whole hole": 538.6, "r²SCAN, half a hole": 538.8, "LAK, whole hole": 538.6}}, "change_from_the_perfect_film_eV": {"edge": {"r²SCAN, whole hole": -0.34, "r²SCAN, half a hole": -0.39, "LAK, whole hole": -0.3}, "mean energy": {"r²SCAN, whole hole": 0.53, "r²SCAN, half a hole": 0.52, "LAK, whole hole": 0.55}}, "run_times": ["r²SCAN ground state, with core levels and field gradients, in VASP, 2 runs (167 to 168 atoms): 487 to 492 s each on 16 vCPUs (AMD EPYC, Intel Xeon).", "r²SCAN single point with a core hole, and its absorption at that density, in VASP, 2 runs (167 to 168 atoms): 1,904 to 2,030 s each on 16 vCPUs (AMD EPYC, Intel Xeon).", "r²SCAN single point with half a core hole, and its absorption at that density, in VASP, 2 runs (167 to 168 atoms): 1,704 to 2,719 s each on 16 vCPUs (AMD EPYC).", "LAK single point with a core hole, and its absorption at that density, in VASP, 2 runs (167 to 168 atoms): 1,664 to 1,987 s each on 16 vCPUs (AMD EPYC, Intel Xeon).", "LAK ground state, with core levels and field gradients, in VASP, 2 runs (167 to 168 atoms): 964 to 1,145 s each on 16 vCPUs (AMD EPYC, Intel Xeon)."]}